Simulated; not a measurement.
{"formula": "Ag2CuInF6", "space_group": "P2_1/c", "property": "electric field gradients and quadrupole couplings", "method": {"name": "r²SCAN", "program": "dft", "known_error": "In our tests on 74 crystals, none a known magnet or with a U, 83 quadrupole couplings lay typically 10% from the measured ones, but small ones can be far off, and in four salts with nearly degenerate d orbitals Fe's Mössbauer splittings were mostly 1.6 to 3 times too large."}, "notes": ["The gradients are for atoms at rest. Vzz is the tensor's principal value of largest size. A coupling is the size of eQVzz/h, for the isotope's tabulated quadrupole moment Q (Stone, IAEA, INDC(NDS)-0833, 2021). A site's number counts its element's sites in the structure's order.", "Spin–orbit coupling is left out, which can move the gradients at and beside In. In our tests it moved some heavy elements' by next to nothing, and Bi's in Bi₂Se₃ by over half.", "The gradients are those of the magnetic state, whose order, uneven filling of the orbitals or slight distortion can give a site a gradient or an asymmetry that the structure's symmetry forbids. Where it makes a site's atoms differ, the largest is given. An NQR line leaves out the hyperfine field of that order, which would split it.", "The remaining notes are on the crystal's structure and ground state.", "Without a U, r²SCAN can turn an insulating oxide or halide with moments into a metal.", "r²SCAN can give a metal moments that are too large, or that the real one lacks, and can choose the wrong order."], "caution": "Some of these results are doubtful; see the notes after them.", "structure": {"cell": {"a": 5.822, "b": 6.014, "c": 9.68, "beta": 125.7}, "sites": [["Ag", "4e", 0.2294, 0.0584, 0.7487], ["Cu", "2a", 0, 0, 0], ["In", "2d", 0.5, 0, 0.5], ["F", "4e", 0.1575, 0.1891, 0.4509], ["F", "4e", 0.2638, 0.7105, 0.4482], ["F", "4e", 0.3458, 0.0276, 0.2412]], "relaxed_in": "r²SCAN", "starting_structure": "a calculated one from the Alexandria database"}, "values": {"sites": {"Ag": {"Vzz_1e21_V_per_m2": 2.53, "asymmetry": 0.98}, "Cu": {"Vzz_1e21_V_per_m2": 3.38, "asymmetry": 0.15, "Vzz_axis": "towards a neighbouring F", "isotope": "63Cu", "quadrupole_coupling_size_MHz": 18.0, "highest_NQR_line_MHz": 9.03}, "In": {"Vzz_1e21_V_per_m2": 3.3, "asymmetry": 0.21, "isotope": "115In", "quadrupole_coupling_size_MHz": 61.6, "highest_NQR_line_MHz": 10.2}, "F1": {"Vzz_1e21_V_per_m2": 6.8, "asymmetry": 0.2}, "F2": {"Vzz_1e21_V_per_m2": 7.62, "asymmetry": 0.19}, "F3": {"Vzz_1e21_V_per_m2": 7.72, "asymmetry": 0.46}}}, "ground_state": {"method": "r²SCAN", "program": "dft", "energy_above_hull_meV_per_atom": 126, "magnetic_order": "ferromagnetic", "kind_of_order_is_decided_in_this_method": false}, "notes_on_the_results": {"notes": ["By Löwdin's projections, Cu's d orbitals hold 9.71 electrons, and dxy + dx²−y² − (dxz + dyz)/2 − dz² is +0.22, with z along the axis of Vzz. These counts move charge from anions to cations, so they compare only between sites with like neighbours, and to about 0.03 electron. A positive imbalance makes Vzz more positive, but uneven p orbitals, which aren't counted, often outweigh it.", "At Ag, In, F1, F2 and F3, a coarser mesh of k-points may change the gradient by up to a quarter, or by 0.04 × 10²¹ V/m² where it is small.", "Where the asymmetry is near 1, Vzz's sign and axis say little.", "The remaining notes are on the crystal's structure and ground state.", "Started from a learned potential's guess instead, DFT relaxes the crystal into another form, with space group P2_1/c and 13.83 Å³ per atom, which is 4 meV per atom lower.", "The magnetic order is undecided, since the lowest states are too close to rank with confidence."]}, "run_times": {"this_property": ["r²SCAN single point with electric field gradients, 2 runs (20 atoms, spin-polarised): 75 s (350 k-points) and 2.4 min (672 k-points) on 16 vCPUs (AMD EPYC).", "r²SCAN single point (20 atoms, 320 k-points, spin-polarised): 1.8 min on 16 vCPUs (AMD EPYC).", "Together these used 87 vCPU-minutes."]}}